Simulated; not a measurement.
{"formula": "Mg2Rh3Si", "space_group": "Cmmm", "property": "optical response and colour of a metal", "method": {"name": "r²SCAN", "program": "dft", "known_error": "In our tests on 21 metals, its reflectance near 633 nm missed the measured one by 4 percentage points in the median, but by 19 to 28 in copper, TiN and AuAl₂, and in an earlier test by 38 in VN."}, "notes": ["The spectrum is that of independent particles, without local fields or spin–orbit coupling. The free electrons' damping isn't calculated, but taken as 0.1 eV. The transitions between bands are smeared by 0.1 eV, and their lifetimes, which would smooth peaks and dips, are left out.", "A reflectance is a flat surface's at normal incidence, and the colour is that of its mirror reflection in daylight. They and ε are means over polarisations. The film is free-standing and has that mean ε, and the sunlight is AM1.5G. The sphere is far smaller than the wavelength, and a value for a range is a mean over photon energy.", "The lowest plasmon is taken as the first energy at which ε₁ rises through zero with an ε₂ under 2, or under 5 if that zero is sharp. The strongest peak of energy loss can lie far higher. Over 8 eV ε₁ often grazes zero, so the plasmon can be many eV wide, and another zero could have counted. Its energy hasn't been tested against measurement."], "structure": {"cell": {"a": 4.242, "b": 12.726, "c": 6.124}, "sites": [["Mg", "2a", 0, 0, 0], ["Mg", "2d", 0, 0, 0.5], ["Mg", "4i", 0, 0.3336, 0], ["Rh", "4l", 0, 0.5, 0.2643], ["Rh", "8n", 0, 0.1733, 0.2741], ["Si", "4j", 0, 0.3409, 0.5]], "relaxed_in": "r²SCAN", "starting_structure": "a calculated one from the Alexandria database"}, "values": {"unscreened_plasma_energy_of_free_electrons_eV": 4.73, "least_unscreened_plasma_energy_over_polarisations_eV": 4.44, "polarisation_of_plasmon_and_onset": "along a", "lowest_plasmon_eV": 18.42, "interband_onset_eV": null, "reflectance_percent": {"450 nm": 49, "550 nm": 52, "633 nm": 54, "650 nm": 54}, "permittivity_at_633_nm": {"ε1": -2.0, "ε2": 18}, "interband_ε2": {"0.5 eV": 27, "0.75 eV": 29, "1 eV": 27, "1.25 eV": 24, "1.5 eV": 23, "2 eV": 17, "3 eV": 11, "5 eV": 6.5}, "plasmonic_quality_−ε1/ε2_at_633_nm": 0.11, "colour_CIELAB": {"L*": 77, "a*": 0, "b*": 3, "C*": 3}, "sunlight_absorbed_by_an_opaque_piece_percent": 43, "daylight_through_a_10_nm_film_percent": 27, "width_of_hyperbolic_range_eV": 0.0, "absorption_of_a_small_sphere_in_water_um2_per_um3": {"400 to 700 nm": 19, "700 to 1350 nm": 6.0}, "mean_interband_ε2_from_800_to_2500_nm": 26}, "ground_state": {"method": "r²SCAN", "program": "dft", "energy_above_hull_meV_per_atom": 0, "magnetic_order": "none"}, "notes_on_the_results": {"notes": ["The free electrons' plasma energy is 4.73 eV (5.1 along a, 4.4 along b and 4.7 along c). The plasmon is given for light polarised along a, where the crystal conducts best. That polarisation's ε₁ first rises through zero at 4.32 eV, but with an ε₂ of 6.3 that is too damped to count as a plasmon. The lowest zero that is sharp, or has little loss, is the plasmon at 18.42 eV.", "For light polarised along a, the ε₂ of the transitions between bands is already over 1 at 0.3 eV, the lowest energy that is looked at, so no onset is given. A clear window, in which it stays under 1 just above the plasmon, is looked for only where the plasmon lies under 5 eV.", "At 633 nm, depending on the polarisation, it reflects 53% along a, 53% along b and 55% along c, a contrast of 2 points.", "The absorption of a small sphere of it in water has no strong, clear peak between 0.5 and 5 eV, but rises to 52 μm² per μm³ by 5 eV. The sphere's plasmon needs ε₁ near −3.5 and a small ε₂.", "From 6.03 eV to 6.71 eV, ε₁ is negative for one polarisation and positive for another, and that is the widest of several such stretches. But to count as hyperbolic it has to be larger in size than ε₂ in both, and no such range is 0.05 eV wide. Within that stretch it comes nearest at 6.24 eV, where ε is 0.47 + 5.6i along a, 0.74 + 5.4i along b and −0.64 + 5.9i along c."]}, "run_times": {"this_property": ["r²SCAN single point with independent-particle optics (12 atoms, 360 k-points, 180-point k-mesh for the optics, 158 bands, k·p interpolation between the k-points): 69 s on 4 vCPUs (AMD EPYC)."]}}